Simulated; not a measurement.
{"formula": "La2Zr2O5S2", "space_group": "I4/mmm", "property": "effective masses", "method": {"name": "r²SCAN without spin–orbit coupling or phonons, as the bare bands' conductivity masses, averaged over each edge's carriers at 300 K", "program": "The DFT code and BoltzTraP2 26.3.1", "known_error": "In our tests against HSE06 with spin–orbit coupling, r²SCAN's mean masses were 8% off for the electrons of 12 semiconductors and 13% off for the holes of nine, which were mostly too light."}, "notes": ["A carrier's mass is the harmonic mean over directions.", "The distance to the next band is the least at one k-point, among the states within 0.1 eV of the edge.", "Spin–orbit coupling splits a degenerate valence top, and can make the holes' density-of-states mass lighter.", "Values are capped at 50 mₑ. A heavier mass is only rough, and the interpolation's noise can make it far too light.", "Coordinates of k are in the reciprocal axes of the conventional cell.", "The remaining notes are on the crystal's structure and ground state.", "The gap in r²SCAN is typically 20 to 30% too narrow, by our tests."], "structure": {"cell": {"a": 4.043, "c": 24.228}, "sites": [["La", "4e", 0, 0, 0.3293], ["Zr", "4e", 0, 0, 0.0806], ["O", "2a", 0, 0, 0], ["O", "8g", 0, 0.5, 0.1031], ["S", "4e", 0, 0, 0.2044]], "relaxed_in": "r²SCAN", "starting_structure": "a calculated one from the Alexandria database"}, "values": {"electron_mass_mₑ": 0.7, "electron_masses_by_direction_mₑ": {"in the ab plane": 0.47, "along c": "over 50"}, "electron_density_of_states_mass_mₑ": 1.2, "effective_density_of_conduction_states_at_300_K_per_cm3": 3.4e+19, "conduction_bottom_at": "zone-boundary point k = (0, 0, 1)", "distance_to_the_next_conduction_band_eV": 0.25, "hole_mass_mₑ": 0.79, "hole_masses_by_direction_mₑ": {"in the ab plane": 0.53, "along c": "over 50"}, "hole_density_of_states_mass_mₑ": 2.8, "effective_density_of_valence_states_at_300_K_per_cm3": 1.2e+20, "valence_top_at": "Γ", "distance_to_the_next_valence_band_eV": 0.0}, "ground_state": {"method": "r²SCAN", "program": "dft", "energy_above_hull_meV_per_atom": 0, "magnetic_order": "none"}, "notes_on_the_results": {"notes": ["Electrons, whose edge lies at the zone-boundary point k = (0, 0, 1): 0.47 mₑ in the ab plane and 110 along c, with a harmonic mean of 0.70. Their density-of-states mass, with all bands and valleys, is 1.22 mₑ. At the edge's own wavevector, the next band lies 0.28 eV higher. Among the states within 0.1 eV of the edge, that vertical distance falls to about 0.25 eV.", "The valence band comes within 0.02 eV of its top at the zone-boundary point k = (0, 0, 1) too.", "Holes, whose edge lies at Γ: 0.53 mₑ in the ab plane and 83 along c, with a harmonic mean of 0.79. Their band comes within 0.02 eV of that edge at the zone-boundary point k = (0, 0, 1), where the gap counts as direct. Their density-of-states mass, with all bands and valleys, is 2.81 mₑ. Two bands meet at the edge."]}, "run_times": {"this_property": ["r²SCAN single point with band energies, 2 runs (11 atoms, 49 k-points): 6 s (bands at 1 k-point) and 9 s (bands at 35 k-points) on 4 vCPUs (AMD EPYC).", "r²SCAN single point with band energies, 5 runs (11 atoms, 49 k-points): from 7 s (bands at 114 k-points) to 16 s (bands at 320 k-points) on 16 vCPUs (AMD EPYC), summing to 62 s.", "BoltzTraP2, band interpolation and Boltzmann transport (11 atoms, 6 bands, 582 irreducible k-points): 14 s on 4 vCPUs (AMD EPYC).", "Together these used 18 vCPU-minutes."]}}